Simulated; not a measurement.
{"formula": "SrCuP", "space_group": "P6_3/mmc", "property": "phonon-limited electrical resistivity", "method": {"name": "An attempt at harmonic phonons and their coupling to the electrons by linear response in r²SCAN, without spin–orbit coupling, and then at the Boltzmann equation, whose result our own script scales to the converged plasma energy", "program": "dft"}, "notes": ["The DFT code relaxed the crystal again in r²SCAN, where its volume is the same. Linear response gave its harmonic phonons and their coupling to the electrons, on a mesh that stands for a supercell 12 Å wide. The electrons' smearing of 0.4 eV, with which the phonons were calculated, can hide a weak charge-density wave. For the sums over the Fermi surface, the phonons and their coupling were interpolated onto a much denser mesh."], "caution": "Some of these results are doubtful; see the notes after them.", "structure": {"cell": {"a": 4.103, "c": 8.514}, "sites": [["Sr", "2a", 0, 0, 0], ["Cu", "2c", "1/3", "2/3", 0.25], ["P", "2d", "1/3", "2/3", 0.75]], "relaxed_in": "r²SCAN", "starting_structure": "a calculated one from the Materials Project"}, "values": {"resistivity_300K_microohm_cm": null}, "ground_state": {"method": "r²SCAN", "program": "dft", "energy_above_hull_meV_per_atom": 0, "magnetic_order": "none"}, "notes_on_the_results": {"notes": ["No value is given. It is a semimetal or a poor metal, with a plasma energy of 0.6 eV in r²SCAN, whose few carriers depend too much on the functional and the mesh.", "The run's numbers follow all the same. They may be far off.", "By the Boltzmann equation, phonons give a perfect crystal 163 μΩ cm at 300 K, as the inverse of its mean conductivity. It is 119 in the plane of a and b, and 659 along c.", "Carriers, in r²SCAN: a plasma energy of 0.59 eV, 0.06 states per eV per atom at the Fermi level, and a root mean square speed of 0.22 × 10⁶ m/s. The plasma energy is a root mean square over directions. It is 0.694 in the plane of a and b, and 0.309 along c.", "Scattering: λ = 0.07, and λ_tr = 0.09 with each collision counted by how much it turns the current. Half of λ_tr comes from phonons under 22.1 meV. The lifetime, by Drude's formula, is 84.9 fs.", "In μΩ cm, the resistivity is 1207 λ_tr over the square of the plasma energy in eV, times 0.94 for how fully 300 K excites the phonons, and times 0.57 for the rest: the current favours the states that scatter least, and the bands change within kT of the Fermi level. With only the temperature and the phonons' excitation changed, as in Ziman's formula, it rises by 0.375% per K at 300 K, and falls to 20.7 μΩ cm at 77 K, where that formula errs high. Half of the resistivity at 77 K comes from phonons under 21.9 meV.", "The mean free path, weighted by the current, is 24.8 nm. A square wire 8 nm wide along a, the best of three directions at right angles, would have 369 μΩ cm, if its walls scatter every electron diffusely. Wires in other directions may differ: in our two tests on cubic metals, they gave up to 7% more in NiAl, and about twice as much in ReO₃.", "By Drude's formula, the resistivity is scaled from the plasma energy on the Fermi surface's mesh to the converged one. The mean free path isn't scaled, and its change with the mesh isn't given. With an eighth of the points on the mesh for the Fermi surface, the resistivity comes out 2% lower, and changes by up to 2% along single directions, and the wire's differs by under 1%. The density of states on the mesh for the Fermi surface is 6% above the converged one, so λ is probably about as much too high. The figure that is given for the states at the Fermi level is the converged one, and not the mesh's. The phonons' own mesh wasn't refined. At q = (0.5, 0, 0) and q = (0.5, 0, 0.5) in the reciprocal axes of the cell that is given, where a distortion would double the primitive cell, the phonons are merely interpolated, so an instability there could be missed.", "The remaining notes are on the crystal's structure and ground state.", "The ground state's bands, in r²SCAN, touch or overlap only slightly, and that functional can close a real gap."], "on_the_method": {"known_error": "In our tests it gave 0.35 to 1.6 times the measured resistivities of 37 compounds, and typically 0.85 times. Those runs had passed the checks that this one failed."}}, "run_times": {"this_property": ["r²SCAN single point, 2 runs (6 atoms): 5 s (108 k-points) and 9 s (864 k-points) on 4 vCPUs (AMD EPYC).", "r²SCAN relaxation (6 atoms, 405 k-points, 2 steps): 9 s on 4 vCPUs (AMD EPYC).", "r²SCAN DFPT electron–phonon coupling with its ground state, Boltzmann resistivity and Eliashberg equations (6 atoms, 486 k-points, 18-point q-mesh, 9,216-point fine k- and q-mesh): 14 min on 60 vCPUs (Intel Xeon).", "Together these used 14 vCPU-hours."]}}